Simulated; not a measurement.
{"formula": "ZnInAlTeSe3", "space_group": "P1", "property": "spin–orbit splittings at the band edges", "method": {"name": "r²SCAN with spin–orbit coupling", "program": "dft", "known_error": "In our tests on 11 semiconductors with no atom heavier than tellurium, r²SCAN's split-off energies were typically 5% under the measured ones (in Carrier and Wei, arXiv:cond-mat/0403409), while its gaps are usually too narrow, and its spin splittings have had only one test against measurement (Sakano et al., arXiv:1205.3005)."}, "notes": ["The bands, and so the gap, were made self-consistent with spin–orbit coupling, with no atom moved.", "Coordinates of k are in the reciprocal axes of the conventional cell.", "The remaining notes are on the crystal's structure and ground state.", "The gap in r²SCAN+rVV10 is typically 20 to 30% too narrow, by our tests."], "caution": "Some of these results are doubtful; see the notes after them.", "values": {"r²SCAN_gap_without_the_coupling_eV": 1.77, "r²SCAN_gap_with_the_coupling_eV": 1.68, "valence_top_at": "near k = (0.01, 0.01, 0.01)", "conduction_bottom_at": "Γ", "valence_spin_splitting_meV": 11, "valence_spin_splitting_coefficient_α_eV_Å": 0.3, "conduction_spin_splitting_meV": 0, "conduction_spin_splitting_coefficient_α_eV_Å": 0.25}, "structure": {"cell": {"a": 5.679, "b": 5.689, "c": 7, "alpha": 112.79, "beta": 113.14, "gamma": 90.7}, "sites": [["Zn", "1a", 0, 0, 0], ["In", "1a", 0.2275, 0.7398, 0.4872], ["Al", "1a", 0.4854, 0.516, 0.0021], ["Te", "1a", 0.6385, 0.1592, 0.73], ["Se", "1a", 0.1011, 0.6071, 0.7556], ["Se", "1a", 0.3877, 0.3604, 0.2429], ["Se", "1a", 0.8361, 0.891, 0.2421]], "relaxed_in": "r²SCAN+rVV10", "starting_structure": "a calculated one from the Open Quantum Materials Database"}, "ground_state": {"method": "r²SCAN+rVV10", "program": "dft", "energy_above_hull_meV_per_atom": 33, "magnetic_order": "none"}, "notes_on_the_results": {"notes": ["Without the coupling, the valence edge at Γ has three levels within 370 meV. With it, the second pair of levels there lies 281 meV lower than the first, and the third 695 meV lower. The closest fit to one threefold level has a split-off energy of 491 meV. That doesn't count as a value, since levels so far apart may be unrelated, and fit by chance.", "Without the coupling, the conduction edge isn't a threefold level that lies clear of the other bands, so it gets no split-off energy.", "Spins at the valence edge: the band's two branches lie 11 meV apart. The edge lies 0.028 Å⁻¹ from Γ, where time reversal makes them meet, and 1.1 meV higher than the band there. Near Γ they part by 2αk, with a linear coefficient α of 0.30 eV Å roughly along [1 1 0] and next to nothing across it. The edge's offset is partly in a direction with less splitting, and parts the levels only as 0.018 Å⁻¹ would at the largest α. The spins keep mostly to one axis, along [1 −1 0]. Their component along it makes up 99% of their squared length, with each direction of k weighted by its splitting squared. Rashba's pattern makes up 55% of the spins' squared length, with the same weights.", "Spins at the conduction edge: the band's two branches lie within 1 meV of each other. Near Γ they part by 2αk, with a linear coefficient α of 0.25 eV Å roughly along [0 1 3], 0.17 roughly along [3 −3 1], and next to nothing at right angles to both. The spins mix Rashba's pattern with Dresselhaus's. Their component along any one axis makes up at most 68% of their squared length, with each direction of k weighted by its splitting squared. Rashba's pattern makes up 77% of the spins' squared length, with the same weights."]}, "run_times": {"this_property": ["r²SCAN single point, 2 runs (7 atoms): 15 s (4×4×4 k-mesh) and 41 s (240 k-points) on 4 vCPUs (AMD EPYC).", "r²SCAN single point with band energies (7 atoms, 4×4×4 k-mesh, bands at 202 k-points): 16 s on 16 vCPUs (AMD EPYC).", "r²SCAN single point with band energies (7 atoms, 4×4×4 k-mesh, bands at 7 k-points): 14 s on 4 vCPUs (AMD EPYC).", "r²SCAN+SOC single point with band energies (7 atoms, 4×4×4 k-mesh, with a search for the band edges over many further k-points): 33 s on 16 vCPUs (AMD EPYC).", "Together these used 18 vCPU-minutes."]}}